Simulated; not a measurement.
{"formula": "CdC7H2O6·3H2O", "space_group": "P1", "property": "relaxed structure and formation energy", "method": {"name": "r²SCAN", "program": "dft", "known_error": "On oxides and halides in our tests, it missed measured formation enthalpies by 0.07 eV per atom and volumes by 1% on average. Its competing phases and elements may have used one too. Put on one zero, their energies agreed within 0.13 meV per atom in nine of ten, but about one magnetic run in fifty ended in another state."}, "notes": ["The hull is built from a list of measured and predicted phases of these elements, in the same method. Most of those were relaxed by a learned potential and then loosely by DFT, which in a few left the potential's cell as it was.", "The formation energy leaves out zero-point energy, which matters with so much hydrogen.", "An organic compound can lie far above the hull and still keep, since its bonds change only over high barriers.", "A label such as H1 counts that element's sites, in the structure's order.", "The formation energy is relative to hcp Cd, H₂ molecules, graphite and O₂ molecules.", "Our list of phases has no other structure of this formula, so none was compared.", "The gap in r²SCAN is typically 20 to 30% too narrow, by our tests."], "structure": {"cell": {"a": 5.35, "b": 6.273, "c": 8.14, "alpha": 97.94, "beta": 105.17, "gamma": 110.21}, "sites": [["Cd", "1a", -0.007, -0.0023, -0.0055], ["H", "1a", 0.0272, 0.4537, 0.5023], ["H", "1a", 0.0797, 0.4461, 0.9478], ["H", "1a", 0.3439, 0.1763, 0.7416], ["H", "1a", 0.3877, 0.1772, 0.559], ["H", "1a", 0.3712, 0.755, 0.8259], ["H", "1a", 0.4959, 0.5662, 0.7884], ["H", "1a", 0.6671, 0.9651, 0.5878], ["H", "1a", 0.7989, 0.292, 0.7973], ["C", "1a", 0.2953, 0.8219, 0.2544], ["C", "1a", 0.5007, 0.724, 0.3416], ["C", "1a", 0.6772, 0.8168, 0.5097], ["C", "1a", 0.6815, 0.2567, 0.1595], ["C", "1a", 0.6944, 0.4524, 0.2962], ["C", "1a", 0.8804, 0.5347, 0.4622], ["C", "1a", 0.8811, 0.7252, 0.5816], ["O", "1a", 0.0524, 0.8097, 0.7366], ["O", "1a", 0.1384, 0.7182, 0.097], ["O", "1a", 0.3001, 1.0039, 0.3409], ["O", "1a", 0.4566, 0.2694, 0.681], ["O", "1a", 0.4712, 0.1684, 0.0223], ["O", "1a", 0.504, 0.5416, 0.2355], ["O", "1a", 0.5422, 0.7238, 0.8559], ["O", "1a", 0.8911, 0.2033, 0.1984], ["O", "1a", 0.9878, 0.2983, 0.8562]], "relaxed_in": "r²SCAN", "before_relaxation": {"source": "a measured one from the Crystallography Open Database", "space_group": "P1", "cell": {"a": 5.326, "b": 6.288, "c": 8.101, "alpha": 97.73, "beta": 105.06, "gamma": 110.44}, "sites": [["Cd", "1a", 0, 0, 0], ["H", "1a", 0.0148, 0.4677, 0.5015], ["H", "1a", 0.0595, 0.4165, 0.9313], ["H", "1a", 0.3396, 0.2017, 0.7217], ["H", "1a", 0.3841, 0.2135, 0.5714], ["H", "1a", 0.3934, 0.7366, 0.8403], ["H", "1a", 0.5211, 0.5975, 0.8189], ["H", "1a", 0.6629, 0.9427, 0.5788], ["H", "1a", 0.823, 0.2758, 0.8064], ["C", "1a", 0.2943, 0.8182, 0.2507], ["C", "1a", 0.5019, 0.7251, 0.3401], ["C", "1a", 0.676, 0.8164, 0.5079], ["C", "1a", 0.6863, 0.2562, 0.1608], ["C", "1a", 0.6983, 0.4529, 0.2967], ["C", "1a", 0.8833, 0.5358, 0.4631], ["C", "1a", 0.8828, 0.7263, 0.5826], ["O", "1a", 0.0493, 0.809, 0.7377], ["O", "1a", 0.1374, 0.7152, 0.0927], ["O", "1a", 0.2975, 0.9995, 0.336], ["O", "1a", 0.451, 0.2778, 0.6771], ["O", "1a", 0.4763, 0.1694, 0.0227], ["O", "1a", 0.505, 0.5405, 0.2331], ["O", "1a", 0.5506, 0.7331, 0.8616], ["O", "1a", 0.8958, 0.2043, 0.2016], ["O", "1a", 0.9863, 0.2926, 0.8557]]}}, "values": {"formation_energy_eV_per_atom": -0.819, "energy_above_hull_meV_per_atom": 148, "cohesive_energy_eV_per_atom": 4.76, "band_gap_eV": 3.22, "gap_is_direct": false, "least_direct_gap_eV": 3.31, "density_g_per_cm3": 2.42, "volume_Å3_per_atom": 9.58, "magnetic_order": "none", "dimensions_of_bonding": 3, "is_polar": true, "nearest_neighbours_Å": {"H–O": 0.97, "H–C": 1.08, "C–O": 1.24, "Cd–O": 2.26}, "neighbours": {"Cd": "7 O (6 at 2.26 to 2.41 and 1 at 2.86 Å) [2 more O at 3.36 to 3.44 Å]", "H1 and H7": "1 C at 1.08 Å", "H2, H4, H5, H6 and H8": "1 O at 0.97 to 0.98 Å, facing 1 O at 1.77 to 1.86 Å (O–H···O 162 to 177°)", "H3": "1 O at 0.97 Å, facing 1 O at 2.22 Å (O–H···O 128°)", "C1 and C4": "2 O at 1.24 to 1.26 Å (125 to 127° apart) and 1 C at 1.51 Å", "C2, C5 and C7": "1 O at 1.26 to 1.34 Å and 2 C at 1.35 to 1.51 Å", "C3 and C6": "1 H at 1.08 Å and 2 C at 1.35 to 1.43 Å (C–C–C 120 to 121°)", "O1, O2, O5 and O8": "1 C at 1.25 to 1.26 Å and 1 Cd at 2.26 to 2.41 Å (C–O–Cd 104 to 129°)", "O3": "1 C at 1.24 Å and 1 Cd at 2.86 Å (C–O–Cd 79°)", "O4": "2 H at 0.97 and 0.98 Å (107° apart)", "O6": "2 C at 1.34 Å (119° apart)", "O7 and O9": "2 H at 0.97 to 0.98 Å (104 to 108° apart) and 1 Cd at 2.28 to 2.33 Å"}, "shortest_distances_of_other_pairs_Å": {"Cd–C": 2.9}, "lowest_mixture_of_other_formulas": [{"formula": "H2O", "space_group": "Cmc2_1", "share_of_atoms": 0.48, "formation_energy_eV_per_atom": -1.045, "structure_is_from": "the Materials Project"}, {"formula": "CdCO3", "space_group": "R-3c", "share_of_atoms": 0.2, "formation_energy_eV_per_atom": -1.508, "structure_is_from": "the Materials Project"}, {"formula": "C", "share_of_atoms": 0.2}, {"formula": "CO2", "space_group": "Pa-3", "share_of_atoms": 0.12, "formation_energy_eV_per_atom": -1.365, "structure_is_from": "the Materials Project"}], "energy_above_that_mixture_meV_per_atom": 148}, "measured": ["Measured at 120 K: a = 5.326 Å, b = 6.288 Å, c = 8.101 Å, α = 97.73°, β = 105.06° and γ = 110.44° (Yasodha et al., Acta Crystallographica C, 2007; COD 2015958). The relaxed volume is 0.7% larger. In the measured cell, the relaxed fractional coordinates put every atom but H within 0.08 Å of its measured place, and every H within 0.27 Å. A measured place of H is often rough, above all where it was found with X-rays, which hardly see H and put it too near the atom that it is bonded to.", "Measured: volume 9.51 Å³/atom (120 K, diffraction)."], "notes_on_the_results": {"notes": ["DFT reaches this structure both by itself and after a learned potential has taken the relaxation's first steps. No distortion of lower symmetry was looked for, except any that an order of spins or orbitals brings, so the crystal may be unstable against one.", "No moments survive from a start with parallel spins.", "The band gap is indirect, from Γ to the zone-boundary point k = (0.5, 0, −0.5). The least direct gap lies at the zone-boundary point k = (0.5, 0, −0.5). Here k is in the reciprocal axes of the conventional cell."]}, "run_times": {"relaxation_and_ground_state": ["The learned potential PET-MAD, first guess at the structure, which DFT may not use (25 atoms): 17 s on 4 vCPUs (AMD EPYC).", "r²SCAN single point, 2 runs (25 atoms, 48 k-points, spin-polarised): 11 to 17 s each on 16 vCPUs (AMD EPYC).", "r²SCAN relaxation, 4 runs (25 atoms): from 10 s (32 k-points, 7 steps) to 23 s (48 k-points, 12 steps) on 16 vCPUs (AMD EPYC), summing to 67 s.", "r²SCAN single point with band energies, 3 runs (25 atoms, 48 k-points): from 9 s (bands at 30 k-points) to 28 s (bands at 155 k-points) on 16 vCPUs (AMD EPYC), summing to 51 s.", "Together these used 40 vCPU-minutes."]}}